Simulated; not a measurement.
{"formula": "CuPd2F6", "space_group": "C2/c", "property": "relaxed structure and formation energy", "method": {"name": "r²SCAN+rVV10", "program": "dft", "known_error": "On crystals of molecules or chains in our tests, it missed measured formation enthalpies by 0.07 eV per atom and volumes by 3% on average; but in 131 F-rich crystals, r²SCAN+rVV10, mostly without a U, made every volume smaller than the measured one, by 6% on average. Its competing phases and elements may have used any of our builds. Put on one zero, their energies agreed within 0.13 meV per atom in nine of ten, but about one magnetic run in fifty ended in another state."}, "notes": ["A learned potential took the relaxation's first steps, and DFT finished it. No distortion of lower symmetry was looked for, except any that an order of spins or orbitals brings, so the crystal may be unstable against one.", "The hull is built from a list of measured and predicted phases of these elements, in the same method. Most of those were relaxed by a learned potential and then loosely by DFT, which in a few left the potential's cell as it was.", "In our tests the cohesive energies of 22 transition metals missed by 0.4 eV per atom on average, and a compound carries its elements' errors in proportion.", "A label such as F1 counts that element's sites, in the structure's order.", "The formation energy is relative to fcc Cu, fcc Pd (ferromagnetic in r²SCAN+rVV10, unlike the real metal; the moments lower that metal by about 10 meV per Pd atom) and F₂ molecules.", "Our list of phases has no other structure of this formula, so none was compared.", "Without a U, the gap in r²SCAN+rVV10 of a compound with moments on an open d shell can be several times too narrow.", "r²SCAN+rVV10 can choose the wrong magnetic order, or give one to a crystal that really has none."], "caution": "Some of these results are doubtful; see the notes after them.", "structure": {"cell": {"a": 10.39, "b": 8.506, "c": 5.84, "beta": 110.55}, "sites": [["Cu", "4e", 0, -0.0049, 0.25], ["Pd", "8f", 0.2346, 0.4148, 0.7575], ["F", "8f", 0.1178, 0.4966, 0.9379], ["F", "8f", 0.126, 0.1609, 0.9268], ["F", "8f", 0.132, 0.1526, 0.4]], "relaxed_in": "r²SCAN+rVV10", "before_relaxation": {"source": "a calculated one from the Alexandria database", "space_group": "C2/c", "cell": {"a": 11.163, "b": 9.13, "c": 5.988, "beta": 113.6}, "sites": [["Cu", "4e", 0, 0.0002, 0.25], ["Pd", "8f", 0.2367, 0.4205, 0.7947], ["F", "8f", 0.1239, 0.499, 0.9613], ["F", "8f", 0.1339, 0.1502, 0.8768], ["F", "8f", 0.135, 0.1491, 0.3405]]}}, "values": {"formation_energy_eV_per_atom": -1.408, "energy_above_hull_meV_per_atom": 163, "cohesive_energy_eV_per_atom": 3.45, "band_gap_eV": 0.73, "gap_is_direct": false, "least_direct_gap_eV": 0.84, "density_g_per_cm3": 5.37, "volume_Å3_per_atom": 13.42, "magnetic_order": "antiferromagnetic", "kind_of_order_is_decided_in_this_method": false, "net_moment_μB_per_formula_unit": 0.0, "dimensions_of_bonding": 1, "is_polar": false, "nearest_neighbours_Å": {"Cu–F": 1.89, "Pd–F": 1.98}, "neighbours": {"Cu": "4 F (2 at 1.89 and 2 at 1.90 Å), 2 Pd at 2.88 Å and 2 Cu at 2.92 Å [CuF₄ square]", "Pd": "6 F (4 at 1.98 to 2.01 and 2 at 2.77 to 2.84 Å) and 1 Cu at 2.88 Å [PdF₄ square, angles 86 to 95°; 2 more F at 2.95 to 2.98 Å]", "F1": "2 Pd at 1.98 and 1.99 Å (110° apart)", "F2": "1 Cu at 1.89 Å and 2 Pd at 2.01 and 2.77 Å", "F3": "1 Cu at 1.90 Å and 2 Pd at 2.00 and 2.84 Å"}, "shortest_distances_of_other_pairs_Å": {"Pd–Pd": 3.26}, "lowest_mixture_of_other_formulas": [{"formula": "PdF2", "space_group": "Pa-3", "share_of_atoms": 0.667, "formation_energy_eV_per_atom": -1.429, "structure_is_from": "the Materials Project"}, {"formula": "CuF2", "space_group": "P2_1/c", "share_of_atoms": 0.333, "formation_energy_eV_per_atom": -1.855, "structure_is_from": "the Materials Project"}], "energy_above_that_mixture_meV_per_atom": 163}, "notes_on_the_results": {"notes": ["The lowest orders that were compared lie within 1 meV per magnetic atom of each other, so in this method the crystal would order only below about 10 K, if at all, unless other pairs of spins couple more strongly.", "Through its 4 F, Cu shares edges with 2 Pd, and corners with 4 Pd. Through its 6 F, Pd shares edges with 1 Cu and 3 Pd, and corners with 2 Cu.", "The strongest bonds, judged by their lengths, form chains, and the shortest contact between those is F–F at 2.65 Å.", "The PdF₂ in the mixture lies 18 meV per atom below its usual form, which is in space group P4_2/mnm (COD 2310524).", "The magnetic order is undecided, since the lowest states are too close to rank with confidence.", "The gap depends on the order: in r²SCAN+rVV10 and on the same k-points, another state, with a net moment of 1.0 μB per formula unit, has a gap that is 0.15 eV narrower.", "The band gap is indirect, from the zone-boundary point k = (1, 0, 0) to a point near k = (0.48, 0, −0.37). The least direct gap lies at a point near k = (0.47, 0, −0.23). Here k is in the reciprocal axes of the conventional cell."]}, "run_times": {"relaxation_and_ground_state": ["The learned potential PET-MAD, first guess at the structure, which DFT may not use (18 atoms): 18 s on 4 vCPUs (AMD EPYC).", "r²SCAN+rVV10 single point, 2 runs (18 atoms): 10 s (75 k-points, light settings) and 24 s (36 k-points, spin-polarised) on 4 vCPUs (AMD EPYC).", "r²SCAN+rVV10 single point, 21 runs (spin-polarised): from 9 s (18 atoms, 96 k-points, light settings) to 59 s (36 atoms, 72 k-points, light settings) on 16 vCPUs (AMD EPYC), summing to 7.6 min.", "r²SCAN+rVV10 relaxation, 3 runs (18 atoms, spin-polarised): from 19 s (175 k-points, 2 steps) to 28 s (75 k-points, 10 steps) on 16 vCPUs (AMD EPYC), summing to 74 s.", "r²SCAN+rVV10 single point with band energies, 2 runs (18 atoms, 175 k-points, spin-polarised): 35 s (bands at 38 k-points) and 61 s (bands at 174 k-points) on 16 vCPUs (AMD EPYC).", "Together these used 2.8 vCPU-hours."]}}